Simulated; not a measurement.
{"formula": "LiAc3V2O9", "space_group": "C2", "property": "electric field gradients and quadrupole couplings", "method": {"name": "r²SCAN+U (U = 1 eV on V)", "program": "dft", "known_error": "In our tests on 74 crystals, none a known magnet or with a U, 83 quadrupole couplings lay typically 10% from the measured ones, but small ones can be far off, and in four salts with nearly degenerate d orbitals Fe's Mössbauer splittings were mostly 1.6 to 3 times too large."}, "notes": ["The gradients are for atoms at rest. Vzz is the tensor's principal value of largest size. A coupling is the size of eQVzz/h, for the isotope's tabulated quadrupole moment Q (Stone, IAEA, INDC(NDS)-0833, 2021). A site's number counts its element's sites in the structure's order.", "We haven't compared a gradient at Ac1 and Ac2 with measurement, so the known error doesn't cover it.", "The gradients are those of the magnetic state, whose order, uneven filling of the orbitals or slight distortion can give a site a gradient or an asymmetry that the structure's symmetry forbids. Where it makes a site's atoms differ, the largest is given. An NQR line leaves out the hyperfine field of that order, which would split it.", "The values leave out spin–orbit coupling.", "The remaining notes are on the crystal's structure and ground state.", "r²SCAN+U can choose the wrong magnetic order, or give one to a crystal that really has none.", "A U can give moments to a compound with one d electron that really has none, as it does the metal SrVO₃, and VO₂, whose ions really pair.", "With a U, an order of the d orbitals can distort a crystal far more than it really does."], "caution": "Some of these results are doubtful; see the notes after them.", "structure": {"cell": {"a": 9.726, "b": 5.525, "c": 6.837, "beta": 91.28}, "sites": [["Li", "2a", 0, 0, 0], ["Ac", "2b", 0, 0.0056, 0.5], ["Ac", "4c", 0.1672, 0.4982, 0.8419], ["V", "4c", 0.1655, 0.5027, 0.3259], ["O", "2b", 0, 0.5077, 0.5], ["O", "4c", 0.0841, 0.7306, 0.1747], ["O", "4c", 0.0891, 0.2461, 0.1806], ["O", "4c", 0.1735, 0.9921, 0.8261], ["O", "4c", 0.2497, 0.2848, 0.5136]], "relaxed_in": "r²SCAN+U (U = 1 eV on V)", "starting_structure": "a calculated one from the Alexandria database"}, "values": {"sites": {"Li": {"Vzz_1e21_V_per_m2": -0.042, "asymmetry": 0.83, "isotope": "7Li", "quadrupole_coupling_size_MHz": 0.041, "highest_NQR_line_MHz": 0.023}, "Ac1": {"Vzz_1e21_V_per_m2": -6.04, "asymmetry": 0.2}, "Ac2": {"Vzz_1e21_V_per_m2": -9.21, "asymmetry": 0.9}, "V": {"Vzz_1e21_V_per_m2": 4.9, "asymmetry": 0.32, "Vzz_axis": "towards a neighbouring O", "isotope": "51V", "quadrupole_coupling_size_MHz": 6.17, "highest_NQR_line_MHz": 1.31}, "O1": {"Vzz_1e21_V_per_m2": 2.97, "asymmetry": 0.09, "isotope": "17O", "quadrupole_coupling_size_MHz": 1.84, "highest_NQR_line_MHz": 0.551}, "O2": {"Vzz_1e21_V_per_m2": -1.06, "asymmetry": 0.4, "isotope": "17O", "quadrupole_coupling_size_MHz": 0.658, "highest_NQR_line_MHz": 0.192}, "O3": {"Vzz_1e21_V_per_m2": -2.1, "asymmetry": 0.08, "isotope": "17O", "quadrupole_coupling_size_MHz": 1.3, "highest_NQR_line_MHz": 0.389}, "O4": {"Vzz_1e21_V_per_m2": -1.8, "asymmetry": 0.15, "isotope": "17O", "quadrupole_coupling_size_MHz": 1.11, "highest_NQR_line_MHz": 0.333}, "O5": {"Vzz_1e21_V_per_m2": 2.18, "asymmetry": 0.34, "isotope": "17O", "quadrupole_coupling_size_MHz": 1.35, "highest_NQR_line_MHz": 0.395}}}, "ground_state": {"method": "r²SCAN+U", "program": "dft", "energy_above_hull_meV_per_atom": 0, "magnetic_order": "antiferromagnetic"}, "notes_on_the_results": {"notes": ["By Löwdin's projections, V's d orbitals hold 3.20 electrons, and dxy + dx²−y² − (dxz + dyz)/2 − dz² is +0.59, with z along the axis of Vzz. These counts move charge from anions to cations, so they compare only between sites with like neighbours, and to about 0.03 electron. A positive imbalance makes Vzz more positive, but uneven p orbitals, which aren't counted, often outweigh it.", "Where the asymmetry is near 1, Vzz's sign and axis say little.", "The remaining notes are on the crystal's structure and ground state.", "The crystal's relaxation began in space group P-3m1 with 15 atoms in the primitive cell, and didn't keep that symmetry.", "The electrons with a U may settle in several states, and this is the lowest that a search found in this cell."]}, "run_times": {"this_property": ["r²SCAN+U single point with electric field gradients (30 atoms, 120 k-points, spin-polarised): 2.2 min on 16 vCPUs (AMD EPYC).", "r²SCAN+U single point (30 atoms, 120 k-points, spin-polarised): 4.1 min on 16 vCPUs (Intel Xeon).", "Together these used 1.7 vCPU-hours."]}}